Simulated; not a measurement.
{"step": "CH2CH* → CH2C* + H*", "face": "C49-TiSi₂(021)", "about": "Part of a network of reactions for the thermal atomic layer deposition of TiSi2 on itself. The slab was cut from the crystal at rev-vdW-DF2's lattice (a = 3.537, b = 13.585, c = 3.572 Å), and is 8.6 Å thick, with its lowest 56% of atoms held and Si outermost. In rev-vdW-DF2 it had the lowest surface energy, by only 0.1%, of 34 endings of 9 low-index faces that aren't polar, each in its smallest cell, at chemical potentials midway between those of the film's equilibria with its two neighbouring solids. In rev-vdW-DF2's tests of this slab with Cl, CO and an adatom, a finer k-mesh than the energies' moved an energy of adsorption by up to 0.010 eV (0.7%), a wider cell (where the site was the same) by 0.01 eV (0.8%), and more held layers by 0.04 eV (3.3%), where the percentages are of those energies' mean size. By rev-vdW-DF2's static energies this ending would take up more Si even at the film's Si-poor limit, so a lone fragment here binds to a face that would probably be partly covered. The solid TiSi2 of a cycle's reactions is the usual form, against which this one's static energy is -0.015 eV an atom in rev-vdW-DF2. The film is taken to be this form of the crystal, though it may grow in another, or be amorphous.", "method": "Plane-wave PAW DFT in our DFT code. rev-vdW-DF2 made the structures and vibrations, from starts that learned potentials proposed, and r²SCAN+rVV10, optB88-vdW and RPBE are single points on those structures. optB88-vdW is close kin to rev-vdW-DF2, so their agreement shows little, and RPBE has no dispersion, so it binds large fragments too weakly. A star marks what is adsorbed. Each fragment is alone in its cell on a clean face, where a film that grows is crowded and rough. Energies are electronic, with no zero-point energy unless they say so. The slab is Ti30Si60, with its lowest 50 atoms held, in a cell of 1.36 nm² by 25 Å, with a dipole correction. Its k-mesh is 2×2 shifted for structures and 3×3 for energies, which are extrapolated from a Gaussian smearing of 0.2 eV. Each energy had a search for lower electronic states. rev-vdW-DF2's also tested for a magnet, and the other methods have spin only where it found one. Wavenumbers are with the slab held still, so by the reduced mass the stretch of a bond to one of its atoms is too low, by up to about half where that atom is much the lighter. Reactants and products are each at their lowest found, and apart, from runs that aren't among those timed here. Atoms count as bonded within 1.22 times the sum of their covalent radii plus 0.1 Å, and hollows of different stacking aren't told apart.", "search": "The learned potential PET-MAD began 18 scans and 40 guesses with the bonds half made, and refined the lowest, which it also tried at 24 other places. Another learned potential climbed from 32 copies of the lowest tops. DFT tried 2 of the lowest paths, and a lower one may exist. Moves between sites and conformers are taken to be faster than the step. One calculator jumped between all these structures, which is the likely cause of any warning on its trajectory's energy.", "known_errors": ["Against 15 barriers of small molecules on Ru, Rh, Ir and NiAl, derived from measurements (three are those of functionals that match molecular beams, one of them RPBE), the mean absolute error was 0.41 eV (46% of the mean size) in rev-vdW-DF2, 0.50 (55%) in r²SCAN+rVV10, 0.35 (39%) in optB88-vdW and 0.16 (18%) in RPBE. On average rev-vdW-DF2 put the 7 from the gas 0.56 eV (77%) too low, the 5 splittings on the surface 0.29 eV (31%) too low and the 3 recombinations 0.28 eV (22%) too high. In rev-vdW-DF2, 29 differences between them of over 0.2 eV (0.87 on average) were 58% off, and 86% had the right sign. So rev-vdW-DF2 missed our pass mark (0.2 eV and 25%, with differences under 50% off and 85% right in sign). RPBE met it. Trends between faces are barely tested. No measured case had a halogen, a precursor or a large ligand, or was on Mo or a silicide.", "A random 162 steps were searched again on PET-MAD alone, about three times as hard and from another seed. In rev-vdW-DF2 its top was over 0.1 eV lower (about 14% of a typical barrier) in 24, and that much higher in 11. Only 10 of the lower ones were converged saddles that lead to the products, and those were at most 0.5 eV lower.", "As a test of the program alone, VASP made r²SCAN+rVV10 single points on the same structures for 1099 steps of smaller fragments without spin. Its barriers differed from our DFT code's by a mean 0.004 eV (0.6% of their mean size), and by at most 0.03."], "outcome": "The top is a saddle that was converged on DFT's forces, with a negative curvature along its mode. DFT relaxations from its two sides gave the structures before and after it. Those could stop at 0.05 eV/Å, so either may be a shelf and no true minimum.", "top_above_the_reactants_eV": {"rev-vdW-DF2": 0.68, "r²SCAN+rVV10": 0.74, "optB88-vdW": 0.78, "RPBE": 0.85, "range": "0.17 eV, 22% of their mean size (0.10 eV without RPBE)"}, "reaction_energy_eV": {"rev-vdW-DF2": 0.24, "r²SCAN+rVV10": 0.17, "optB88-vdW": 0.27, "RPBE": 0.27, "range": "0.10 eV, 42% of their mean size (0.10 eV without RPBE)", "signs": "agree"}, "rates": {"about": "By transition-state theory, at kT/h over the highest in free energy of the top and the two sides, with no tunnelling, diffusion or count of equivalent paths. Where two fragments meet, a constant is per site, and is to be multiplied by both coverages. The adsorbate's atoms vibrate harmonically on a rigid slab, with imaginary modes and those under 50 cm⁻¹ raised to that, which understates the entropy of what is loosely bound.", "°C": [200, 300, 400], "forward": {"rev-vdW-DF2_zero_point_change_to_the_top_eV": -0.18, "rev-vdW-DF2_prefactor_over_the_top_at_300_°C_per_s": "4.3e+12", "log10_rate_constant_per_s": {"rev-vdW-DF2": [7.2, 8.2, 8.9], "r²SCAN+rVV10": [6.6, 7.7, 8.5], "optB88-vdW": [6.1, 7.3, 8.1], "RPBE": [5.4, 6.7, 7.6], "range": [1.8, 1.5, 1.3], "range_without_RPBE": [1.1, 0.9, 0.8]}}, "backward": {"rev-vdW-DF2_zero_point_change_to_the_top_eV": -0.03, "rev-vdW-DF2_prefactor_over_the_top_at_300_°C_per_s": "6.4e+12", "log10_rate_constant_per_s": {"rev-vdW-DF2": [8.4, 9.2, 9.7], "r²SCAN+rVV10": [7.0, 8.1, 8.8], "optB88-vdW": [7.6, 8.5, 9.2], "RPBE": [6.9, 8.0, 8.7], "range": [1.5, 1.2, 1.0], "range_without_RPBE": [1.4, 1.1, 0.9]}}}, "in_rev-vdW-DF2": {"apart": {"CH2CH*": "C to 1 Si and 1 Ti; C to 1 Ti", "CH2C*": "C to 2 Si and 2 Ti; C to 1 Si", "H*": "H to 1 Si"}, "along_the_path": {"before": {"eV_against_the_top_on_the_structures_mesh": -0.53, "parting_C1–H2_Å": 1.13, "bonded": "C to 1 Si and 2 Ti; H to 1 Ti; C to 1 Si and 1 Ti"}, "top": {"eV_against_the_top_on_the_structures_mesh": 0.0, "parting_C1–H2_Å": 1.6, "bonded": "C to 1 Si and 2 Ti; H to 1 Si and 1 Ti; C to 1 Si and 1 Ti"}, "after": {"eV_against_the_top_on_the_structures_mesh": -0.29, "parting_C1–H2_Å": 2.49, "bonded": "C to 1 Si and 2 Ti; H to 1 Si; C to 1 Si and 1 Ti"}}, "at_the_top": {"bonds_to_the_slab_Å": {"C1–Si(s)": [1.85], "C1–Ti(s)": [2.24, 2.24], "H2–Si(s)": [1.81], "H2–Ti(s)": [1.86], "C3–Si(s)": [2.31], "C3–Ti(s)": [2.4]}, "own_bonds_Å": {"C1–C3": 1.45, "C3–H4": 1.1, "C3–H5": 1.1}, "bader_charge_e": -1.67, "bader_charges_e": {"C1": -1.21, "H2": -0.23, "C3": -0.33, "H4": 0.05, "H5": 0.05}, "work_function_eV": {"clean": 4.95, "with_it": 4.69}, "d_band_centre_of_the_bonded_atoms_when_clean_eV": 1.01, "largest_move_of_a_slab_atom_Å": 0.19, "wavenumbers_cm-1": "973i 207 255 343 444 522 651 856 918 1036 1154 1374 1447 2913 3017", "structure_Å": "C1 0.00 0.00 0.44; H2 0.19 -1.59 0.41; C3 -1.32 -0.07 1.04; H4 -1.67 0.77 1.66; H5 -1.57 -1.03 1.53; Ti(s) 1.26 -1.11 -1.04; Ti(s) -1.26 1.08 -1.06; Si(s) 1.19 1.38 0.15; Si(s) -0.37 -3.13 -0.37; Si(s) -2.97 -0.77 -0.41"}}, "run_times": ["a search for a fragment's poses with the learned potential PET-MAD (95 atoms): 152 s on 16 vCPUs (Intel Xeon).", "a search for a step's saddles with the learned potential PET-MAD (95 atoms): 919 s on 16 vCPUs (AMD EPYC).", "rev-vdW-DF2 search for a saddle and its ends in our DFT code, with the learned potential PET-MAD choosing the steps, 2 runs (95 atoms): 577 to 1,070 s each on 16 vCPUs (Intel Xeon).", "rev-vdW-DF2 relaxation of a slab in our DFT code (90 atoms): 52 s on 16 vCPUs (Intel Xeon).", "rev-vdW-DF2 single point on a slab in our DFT code, with a search for lower electronic states, 3 runs (90 to 95 atoms): 31 to 510 s each on 16 vCPUs (AMD EPYC, Intel Xeon).", "r²SCAN+rVV10 single point on a slab in our DFT code, with a search for lower electronic states, 2 runs (90 to 95 atoms): 119 to 442 s each on 16 vCPUs (AMD EPYC, Intel Xeon).", "optB88-vdW single point on a slab in our DFT code, with a search for lower electronic states, 2 runs (90 to 95 atoms): 33 to 65 s each on 16 vCPUs (AMD EPYC, Intel Xeon).", "RPBE single point on a slab in our DFT code, with a search for lower electronic states, 2 runs (90 to 95 atoms): 44 to 55 s each on 16 vCPUs (AMD EPYC, Intel Xeon).", "searches for saddles and their ends with a learned potential, and not DFT (95 atoms): 20 s on one shared H100.", "rev-vdW-DF2 force constants of an adsorbate by finite differences in our DFT code (95 atoms): 589 s on 16 vCPUs (AMD EPYC)."]}